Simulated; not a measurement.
{"formula": "NaBiZn2F8", "space_group": "Cmmm", "property": "spin–orbit splittings at the band edges", "method": {"name": "r²SCAN with spin–orbit coupling", "program": "dft", "known_error": "In our tests on 11 semiconductors with no atom heavier than tellurium, r²SCAN's split-off energies were typically 5% under the measured ones (in Carrier and Wei, arXiv:cond-mat/0403409), while its gaps are usually too narrow, and its spin splittings have had only one test against measurement (Sakano et al., arXiv:1205.3005)."}, "notes": ["The bands, and so the gap, were made self-consistent with spin–orbit coupling, with no atom moved.", "The crystal has an inversion, which with time reversal keeps every level twofold, so no band's spins are split.", "Coordinates of k are in the reciprocal axes of the conventional cell.", "The remaining notes are on the crystal's structure and ground state.", "Without spin–orbit coupling, the gap in r²SCAN of a compound of Pb, Bi or Po can be far wider than the real one, as it is in PbTe and Bi₂Te₃.", "With spin–orbit coupling a gap in r²SCAN is usually too narrow, so it needn't be nearer the real one than the gap without."], "structure": {"cell": {"a": 7.029, "b": 7.126, "c": 6.615}, "sites": [["Na", "2a", 0, 0, 0], ["Bi", "2d", 0, 0, 0.5], ["Zn", "4l", 0, 0.5, 0.2311], ["F", "4i", 0, 0.3164, 0], ["F", "4j", 0, 0.3213, 0.5], ["F", "8o", 0.2181, 0, 0.2515]], "relaxed_in": "r²SCAN", "starting_structure": "a calculated one from the Alexandria database"}, "values": {"r²SCAN_gap_without_the_coupling_eV": 4.72, "r²SCAN_gap_with_the_coupling_eV": 4.07, "valence_top_at": "near k = (0, 0.67, 0.5)", "conduction_bottom_at": "zone-boundary point k = (0.5, 0.5, 0)", "valence_spin_splitting_meV": 0, "valence_spin_splitting_coefficient_α_eV_Å": 0, "conduction_spin_splitting_meV": 0, "conduction_spin_splitting_coefficient_α_eV_Å": 0}, "ground_state": {"method": "r²SCAN", "program": "dft", "energy_above_hull_meV_per_atom": 69, "magnetic_order": "none"}, "notes_on_the_results": {"notes": ["Without the coupling, neither edge is a threefold level that lies clear of the other bands, so no split-off energy is given."]}, "run_times": {"this_property": ["r²SCAN+SOC single point with band energies (12 atoms, 72 k-points, with a search for the band edges over many further k-points): 12 s on 16 vCPUs (Intel Xeon)."]}}